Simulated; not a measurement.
{"formula": "MgVO2", "space_group": "R-3m", "property": "quasiparticle band gap", "method": {"name": "G₀W₀ from r²SCAN, without phonons or spin–orbit coupling, but for the values that name the coupling", "program": "VASP 6.6.1", "known_error": "In our tests on 16 magnetic insulators of 3d metals, G₀W₀ from r²SCAN missed the measured gap, mostly an optical one, by 0.35 eV on average and by 1.1 at worst, and was usually too narrow."}, "notes": ["The d orbitals of V are filled as in the ground state, but neither r²SCAN nor G₀W₀ has a U.", "Whether the gap is direct is judged in the zone of the magnetic cell, which is 4 times as large as the crystal's primitive cell and folds its bands.", "Excitations within a partly filled d shell can absorb light far below this gap.", "VASP gives the quasiparticle levels, in the ground state's magnetic order, and our own scripts extrapolate them in k-points and basis and interpolate them between k-points.", "The remaining notes are on the crystal's structure and ground state.", "r²SCAN+U can choose the wrong magnetic order, or give one to a crystal that really has none."], "caution": "Some of these results are doubtful; see the notes after them.", "values": {"band_gap_eV": 2.76, "gap_type": "indirect", "least_direct_gap_eV": 3.0, "numerical_error_eV": 0.07, "band_gap_with_spin_orbit_eV": 2.76, "band_gap_in_r²SCAN_eV": 1.93, "quasiparticle_weight_at_valence_top": 0.71, "quasiparticle_weight_at_conduction_bottom": 0.81}, "structure": {"cell": {"a": 2.988, "c": 14.989}, "sites": [["Mg", "3a", 0, 0, 0], ["V", "3b", 0, 0, 0.5], ["O", "6c", 0, 0, 0.2542]], "relaxed_in": "r²SCAN+U (U = 1 eV on V)", "starting_structure": "a calculated one from the Open Quantum Materials Database"}, "ground_state": {"method": "r²SCAN+U", "program": "our DFT code", "energy_above_hull_meV_per_atom": 0, "band_gap_eV": 2.43, "magnetic_order": "antiferromagnetic"}, "notes_on_the_results": {"notes": ["By their charge within the atoms' spheres, the states at the top are 80% V d, and those at the bottom 22% O s. At the bottom, most of the charge lies between the spheres. At the k-points that were calculated, the lowest empty level with 35% or more of its charge in d orbitals lies 0.83 eV above the bottom. It has 68% in them, with most on V. In r²SCAN that margin is 0.46 eV. In these runs r²SCAN's own gap is 1.93 eV. The electrons' permittivity ε∞, in the RPA on r²SCAN's orbitals, is 4.6 on the finest mesh. The quasiparticles' weights Z are 0.71 at the top and 0.81 at the bottom.", "Convergence: meshes of 8 and 12 k-points, with the screening and the empty bands cut off at 100 eV, put the two edge states 2.49 eV apart. Extrapolating the mesh changes that by −0.01 eV, and extrapolating the basis by +0.27 eV. These steps are numerical, and only their sum is G₀W₀'s gap. The basis's effect was found on a coarse mesh, with cutoffs of up to 360 eV, and carried to these states by a fit on their orbitals. The gap's numerical error is about ±0.07 eV, mostly from the basis.", "With spin–orbit coupling and the spins along c, the gap is 2.76 eV and the lowest empty d level lies 0.83 eV above the bottom. The shifts are those of like states in PBEsol+U, at the edges' k-points and others near them in energy. They are found in a fixed potential, so any reordering of the d orbitals is left out. Self-consistent r²SCAN+U was tried first, but didn't finish, or didn't reach this state or find its like levels.", "The remaining notes are on the crystal's structure and ground state.", "The lowest calculated mixture of competing phases rests on the fitted energy of V, with which that metal's compounds are usually off by 0.1 eV for each of its atoms, and seldom by over 0.3. Alloys and other metal-rich compounds of V are left out in r²SCAN+U, and one of them might lower the mixture.", "A non-collinear magnetic order, of which none was calculated, is likely to be lower.", "In its magnetic order, a distortion strains the crystal by up to 0.5% and shifts atoms by up to 0.05 Å, which is averaged out in the structure that is given."]}, "run_times": {"this_property": ["Our DFT code, r²SCAN+U single point with band energies (16 atoms, 400 k-points, bands at 5 k-points, spin-polarised): 16 s on 16 vCPUs (AMD EPYC)."]}}